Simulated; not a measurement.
{"formula": "Rb3Li2AuF9", "space_group": "P-3m1", "property": "refractive index and optical absorption", "method": {"name": "r²SCAN by independent particles, moved to HSE06's gap, without excitons, local fields, phonons or spin–orbit coupling", "program": "dft", "known_error": "We have no test on magnets, and in our tests on 54 other crystals with direct gaps over 1.2 eV, it missed the refractive index measured below the gap by 3% on average."}, "notes": ["The onsets share the error of HSE06's gap. We have no test on such magnets, and in our tests on 44 magnetic insulators of 3d metals HSE06 missed the measured gap by 0.7 eV on average.", "The remaining notes are on the crystal's structure and ground state.", "r²SCAN can choose the wrong magnetic order, or give one to a crystal that really has none."], "caution": "Some of these results are doubtful; see the notes after them.", "values": {"refractive_index_at_long_wavelengths": 1.62, "electronic_permittivity": 2.61, "refractive_index_at_589_nm": 1.79, "refractive_index_at_589_nm_by_polarisation": {"across c": 1.85, "along c": 1.67}, "birefringence_at_long_wavelengths": 0.027, "birefringence_at_589_nm": 0.316, "abbe_number": null, "onset_of_direct_absorption_at_1_per_μm_eV": 2.09, "onset_above_band_gap_eV": 0.04, "onset_of_direct_absorption_at_10_per_μm_eV": 2.59, "direct_absorption_at_589_nm_per_μm": 1.7, "efficiency_of_an_ideal_solar_cell_0.5_μm_thick_by_direct_absorption_percent": 11.7}, "structure": {"cell": {"a": 5.91, "c": 7.518}, "sites": [["Rb", "1a", 0, 0, 0], ["Rb", "2d", "1/3", "2/3", 0.3097], ["Li", "2d", "1/3", "2/3", 0.907], ["Au", "1b", 0, 0, 0.5], ["F", "3e", 0.5, 0, 0], ["F", "6i", 0.1606, 0.8394, 0.6537]], "relaxed_in": "r²SCAN", "starting_structure": "a calculated one from the Alexandria database"}, "ground_state": {"method": "r²SCAN", "program": "dft", "energy_above_hull_meV_per_atom": 30, "magnetic_order": "antiferromagnetic"}, "notes_on_the_results": {"notes": ["Every transition is moved up by 1.37 eV, which makes the least direct gap 2.07 eV, as in HSE06. That is also its band gap, to within 0.02 eV.", "The transition across r²SCAN's least direct gap is forbidden or nearly so: its Kane energy 2|p|²/m is under 0.01 eV. No transition at that point up to 3.0 eV higher has a mean Kane energy of 1 eV.", "Some polarisation reaches 1 per μm at 2.07 eV, and each has done so by 3.04 eV. But they don't all reach it at once until 3.35 eV. By axis, it is first reached at 2.08 eV across c and 3.03 eV along c.", "Up to 9 eV, the mean ε₂, smoothed by 0.1 eV, has 7 peaks, of which the lowest in energy and the most prominent are 0.57 at 2.6 eV, 4.5 at 5.9 eV, 2.6 at 7.1 eV and 2.1 at 7.6 eV.", "Light of 589 nm lies above the direct gap, so the index there is the real part of a complex one, which we haven't tested and which can change fast with the wavelength. The mean index rises by 0.1787 from 656 to 486 nm, for an Abbe number of 4.4, which doesn't count, since the crystal absorbs at or near those wavelengths.", "Sunlight (AM1.5G) offers 13.5 mA/cm² above the band gap of 2.05 eV, of which a film 500 nm thick on a mirror, with no reflection at its front, absorbs 7.3. With only the radiative loss of a perfect absorber with that gap, a film's efficiency would be 11.7%. That is as uncertain as the absorption near the edge.", "The shift exceeds the gap that it corrects, so the strength of the absorption near the edge is uncertain. Where that absorption is strong, the index is uncertain too, even at long wavelengths. In a magnet one shift for all transitions is crude, and those within an ion's own shell, which colour many such crystals, are missing. Its magnetic order, with its orbitals, has less symmetry than the given structure, and so adds to any difference between polarisations. Domains, or warmth, would average that part out. If p, d or f levels of Au form a band edge, spin–orbit coupling mixes them, which can brighten a weak or forbidden transition, though not one that parity forbids, and can shrink the spread between polarisations.", "The order of its spins splits polarisations that the given structure makes alike, so the spread of the onsets is unsure, and the birefringence may owe something to that order.", "The remaining notes are on the crystal's structure and ground state.", "A distortion to a lower symmetry strains the crystal by up to 0.4% and shifts atoms by up to 0.09 Å, which is averaged out in the structure that is given.", "Without a U, the gap in r²SCAN of a compound with moments on an open d shell can be several times too narrow."]}, "run_times": {"this_property": ["HSE06 single point with band energies (30 atoms, 18 k-points, bands at 7 k-points, spin-polarised): 2.3 min on 16 vCPUs (Intel Xeon).", "r²SCAN single point with independent-particle optics (30 atoms, 96 k-points, 210 bands, k·p interpolation between the k-points, spin-polarised): 67 s on 16 vCPUs (AMD EPYC).", "r²SCAN single point with independent-particle optics (30 atoms, 96 k-points, 1 k-point for the optics, 40 empty bands, spin-polarised): 2.6 min on 16 vCPUs (Intel Xeon).", "Together these used 96 vCPU-minutes."]}}